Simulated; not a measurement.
{"material": "Al0.67Sc0.33N with B on 16.7% of the cation sites, as a (0001) film at +2% biaxial strain", "series": ["Wurtzites with 8 B on cation sites, in a cell of 48 formula units, as a film at +2% strain: the host changes", "Al0.67Sc0.33N with n B on cation sites, in a cell of 48 formula units, as a film at +2% strain: the number n changes", "Al0.67Sc0.33N with 8 B on cation sites, in a cell of 48 formula units, as a film: the strain changes", "Al0.67Sc0.33N with 8 X on cation sites, in a cell of 48 formula units, as a film at +2% strain: the element X changes"], "method": "Plane-wave PAW DFT in our DFT code, with static nuclei, in a neutral periodic cell of 48 formula units, Al24Sc16B8N48. Structures were searched with the learned potential PET-MAD, which also proposed the steps, and relaxed on r²SCAN+rVV10's forces at the k-point (¼, ¼, ¼). Values in r²SCAN, PBEsol and LDA are each relaxed again in that functional, on its own lattice, and HSE06's are single points on the r²SCAN+rVV10 structures. Energies, gaps and charges are taken on four k-points that include Γ, after a search for lower electronic states, which also tries spin in the main method, and in the others if the gap is narrow. A gap is between the last filled and the first empty level there, a defect's included. The smooth cutoff is centred at 570 eV, or 510 eV in HSE06. The film is a bulk cell with no surfaces, whose plane is held at this strain from the same composition's stress-free wurtzite phase (positive is tensile). Its height is free. The cations are in one fixed quasi-random arrangement. Coordinations are Hoppe's effective ones, with their weighted bond lengths. The layered structure is the wurtzite's own cell, relaxed with each column's mean buckling held at zero, so it needn't be a minimum. Two cells' levels are lined up by the mean electrostatic potential at their N atoms. There is no vibrational, surface or interface energy.", "known_errors": ["The checks against measurements give mean differences, for r²SCAN+rVV10 unless another method is named. Our marks were set beforehand. A value's is in brackets, and changes between compositions or stresses have to be within 50% of their size, with 80% going the right way.", "The lattice constant a, against AlScN and GaScN films: 0.8% off on 13 values (mark 1%); the changes are 31% off; 9 of 9 go the right way. This met our marks.", "The ratio c/a, against AlScN, AlBN, GaScN and ZnMgO films: 0.9% off on 20 values (mark 1.5%); the changes are 33% off; 12 of 12 go the right way. This met our marks.", "The HSE06 gap, against AlScN, AlBN, AlYN and ZnMgO films: 12% off on 13 values (mark 10%); the changes are 39% off; 7 of 8 go the right way. This missed our marks.", "The dopant's share past which rock salt is lower than wurtzite, against where it first appears in films: 33% off on 4 values (mark 25%). This missed our marks. It's 49% against 35 to 40% in AlScN, 37% against 58% in ZnMgO, and 19% against 30% in AlCrN.", "Other dopants weren't checked, nor the effects of vacancies or strain.", "VASP's r²SCAN+rVV10 differs by 1% on 7 energies (of 339 meV per formula unit on average).", "In undoped crystals, on 33 energies (of 350 meV per formula unit on average), the differences from the RPA are 3% for r²SCAN+rVV10, 5% for r²SCAN, 9% for PBEsol, 6% for LDA and 4% for HSE06.", "A doped cell's stress-free phases are searched twice, the second time harder. So a lower form may remain.", "Another quasi-random arrangement of the dopants changed 36 energies between phases by 5% on average, and 27 meV per formula unit at most."], "energy_over_the_wurtzite_phase_meV_per_formula_unit": {"layered hexagonal (held flat)": {"r²SCAN+rVV10": 208.6, "r²SCAN": 210.5, "PBEsol": 189.7, "LDA": 192.7, "HSE06": 210.9, "methods_agree_on_the_sign": "yes"}}, "lowest_of_these": {"r²SCAN+rVV10": "wurtzite", "r²SCAN": "wurtzite", "PBEsol": "wurtzite", "LDA": "wurtzite", "HSE06": "wurtzite"}, "changes": {"from": "Al0.67Sc0.33N with B on 16.7% of the cation sites, as a (0001) film at 0% biaxial strain", "the layered hexagonal (held flat) phase's energy over the wurtzite phase's, in meV per formula unit": {"r²SCAN+rVV10": 1.8, "r²SCAN": 2.0, "PBEsol": -2.9, "LDA": 11.5, "HSE06": 1.2, "methods_agree_on_the_sign": "no"}, "the wurtzite phase's gap, in eV": {"r²SCAN+rVV10": -0.19, "r²SCAN": -0.18, "PBEsol": -0.24, "LDA": -0.28, "HSE06": -0.2, "methods_agree_on_the_sign": "yes"}, "the wurtzite phase's last filled and first empty levels, in eV": {"HSE06": [0.08, -0.13]}}, "phases": {"wurtzite": {"search": "PET-MAD relaxed 17 starts, of which 16 kept this phase, and r²SCAN+rVV10 refined 1.", "r²SCAN+rVV10": {"a_A": 3.282, "c_A": 4.749, "c_over_a": 1.447, "mean_u": 0.4151, "least_and_most_buckling_of_a_column_A": [-0.1, 0.76], "volume_per_cation_site_A3": 22.16, "by_element": {"Al": {"coordination": 3.9, "bond_A": 1.906, "bader_charge_e": 2.49}, "Sc": {"coordination": 4.2, "bond_A": 2.115, "bader_charge_e": 1.9}, "B": {"coordination": 2.9, "bond_A": 1.506, "bader_charge_e": 2.25}, "N": {"coordination": 2.7, "bond_A": 1.77, "bader_charge_e": -2.25}}, "mean_stress_in_the_plane_GPa": 3.4}, "r²SCAN": {"a_A": 3.285, "c_A": 4.772}, "PBEsol": {"a_A": 3.287, "c_A": 4.714}, "LDA": {"a_A": 3.263, "c_A": 4.656}, "gap_eV": {"r²SCAN+rVV10": 2.34, "r²SCAN": 2.33, "PBEsol": 1.98, "LDA": 1.92, "HSE06": 3.19}}, "layered hexagonal (held flat)": {"r²SCAN+rVV10": {"a_A": 3.282, "c_A": 4.627, "c_over_a": 1.41, "mean_u": 0.5, "least_and_most_buckling_of_a_column_A": [0.0, 0.0], "volume_per_cation_site_A3": 21.59, "by_element": {"Al": {"coordination": 3.7, "bond_A": 1.892, "bader_charge_e": 2.5}, "Sc": {"coordination": 4.3, "bond_A": 2.086, "bader_charge_e": 1.88}, "B": {"coordination": 2.5, "bond_A": 1.443, "bader_charge_e": 2.23}, "N": {"coordination": 2.6, "bond_A": 1.748, "bader_charge_e": -2.25}}, "mean_stress_in_the_plane_GPa": -5.4}, "r²SCAN": {"a_A": 3.285, "c_A": 4.661}, "PBEsol": {"a_A": 3.287, "c_A": 4.575}, "LDA": {"a_A": 3.263, "c_A": 4.513}, "gap_eV": {"r²SCAN+rVV10": 2.01, "r²SCAN": 2.1, "PBEsol": 1.51, "LDA": 1.4, "HSE06": 2.85}, "last_filled_and_first_empty_levels'_shifts_from_the_wurtzite_phase_eV": {"HSE06": [0.6, 0.25]}}}, "r²SCAN+rVV10_structure_of_the_wurtzite_phase": {"cell_A": [[9.847, 0.0, 0.0], [0.0, 11.371, 0.0], [0.0, 0.0, 9.498]], "fractional_positions": {"Al": "0.0033 0.0095 0.0030; 0.1772 0.2435 0.0097; 0.0087 0.1696 0.2597; 0.9950 0.0215 0.5103; 0.9992 0.1827 0.7531; 0.1573 0.9258 0.2574; 0.9833 0.4933 0.5169; 0.0012 0.6602 0.7283; 0.1649 0.9263 0.7538; 0.3433 0.1698 0.2744; 0.5111 0.4119 0.2564; 0.5228 0.2505 0.5044; 0.3367 0.4993 0.0189; 0.4982 0.7479 0.0068; 0.5278 0.9183 0.2676; 0.5239 0.7415 0.5206; 0.5086 0.9106 0.7477; 0.8429 0.2367 0.9979; 0.6802 0.1646 0.2673; 0.8345 0.2641 0.5032; 0.6796 0.1606 0.7306; 0.8437 0.9233 0.2736; 0.6888 0.4865 0.5170; 0.8435 0.9214 0.7359", "Sc": "0.1517 0.4178 0.2249; 0.0068 0.4848 0.9344; 0.1524 0.7533 0.9949; 0.1310 0.7559 0.4864; 0.3430 0.0044 0.9969; 0.5139 0.2571 0.9828; 0.3485 0.9902 0.4865; 0.3276 0.1764 0.7109; 0.5129 0.4252 0.7356; 0.3387 0.6783 0.2493; 0.3266 0.4862 0.4749; 0.3215 0.6595 0.7364; 0.6813 0.9952 0.9963; 0.8305 0.4265 0.2101; 0.8320 0.7445 0.9784; 0.6954 0.6712 0.2660", "B": "0.1039 0.2840 0.5205; 0.1680 0.4194 0.7002; 0.9942 0.6829 0.2151; 0.6868 0.9560 0.5304; 0.7945 0.3787 0.7822; 0.6094 0.5291 0.0135; 0.8037 0.6890 0.5724; 0.6501 0.6948 0.7864", "N": "0.9987 0.0081 0.2070; 0.1775 0.2284 0.2057; 0.0089 0.1894 0.4626; 0.1308 0.3980 0.4477; 0.0065 0.0167 0.7040; 0.1405 0.2834 0.6729; 0.0126 0.1706 0.9485; 0.1838 0.4075 0.9989; 0.9875 0.5534 0.1992; 0.1334 0.7508 0.2310; 0.9444 0.6593 0.5350; 0.1448 0.9313 0.4537; 0.0475 0.4948 0.7100; 0.1533 0.7644 0.7126; 0.9955 0.6622 0.9213; 0.1612 0.9298 0.9560; 0.3472 0.9918 0.2350; 0.5108 0.2483 0.2097; 0.3620 0.1683 0.4721; 0.5228 0.4173 0.4607; 0.3407 0.9848 0.7090; 0.5195 0.2482 0.7097; 0.3322 0.1759 0.9354; 0.5067 0.4472 0.9576; 0.3445 0.4952 0.2317; 0.5223 0.7619 0.2051; 0.3442 0.6793 0.4779; 0.5548 0.9031 0.4699; 0.3048 0.4730 0.6939; 0.5231 0.7363 0.7197; 0.3351 0.6629 0.9807; 0.5105 0.9006 0.9437; 0.6812 0.0017 0.2124; 0.8443 0.2399 0.1955; 0.6828 0.1819 0.4600; 0.8366 0.4190 0.4336; 0.6735 0.9914 0.6862; 0.8352 0.2611 0.7055; 0.6856 0.1618 0.9324; 0.8302 0.3899 0.9336; 0.6456 0.5114 0.1649; 0.8702 0.7614 0.2039; 0.6849 0.6536 0.4850; 0.8251 0.9430 0.4731; 0.7121 0.4629 0.7062; 0.7862 0.7364 0.7214; 0.6435 0.6481 0.9390; 0.8583 0.9191 0.9327"}}, "run_times": ["one phase's search with PET-MAD, and its r²SCAN+rVV10 relaxations in our DFT code, 2 runs (96 atoms): 191 to 359 s each on 8 vCPUs (AMD EPYC).", "one phase's r²SCAN+rVV10 relaxations in our DFT code as a clamped film, with starts and steps from PET-MAD (96 atoms): 325 s on 8 vCPUs (AMD EPYC).", "one route's r²SCAN+rVV10 relaxations and elastic bands in our DFT code, with starts and steps from PET-MAD (96 atoms): 908 s on 8 vCPUs (AMD EPYC).", "r²SCAN+rVV10 single points in our DFT code, with a search for lower electronic states and Bader charges (96 atoms): 1,032 s on 8 vCPUs (Intel Xeon).", "the phases, bands and saddle relaxed again in r²SCAN, in our DFT code, with steps from PET-MAD (96 atoms): 1,510 s on 8 vCPUs (Intel Xeon).", "r²SCAN single points in our DFT code, with a search for lower electronic states (96 atoms): 147 s on 8 vCPUs (AMD EPYC).", "the phases, bands and saddle relaxed again in PBEsol, in our DFT code, with steps from PET-MAD (96 atoms): 1,018 s on 8 vCPUs (Intel Xeon).", "PBEsol single points in our DFT code, with a search for lower electronic states (96 atoms): 39 s on 8 vCPUs (AMD EPYC).", "the phases, bands and saddle relaxed again in LDA, in our DFT code, with steps from PET-MAD (96 atoms): 849 s on 8 vCPUs (Intel Xeon).", "LDA single points in our DFT code, with a search for lower electronic states (96 atoms): 90 s on 8 vCPUs (Intel Xeon).", "HSE06 single points in our DFT code, with a search for lower electronic states (96 atoms): 566 s on 16 vCPUs (AMD EPYC)."]}